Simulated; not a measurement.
{"formula": "YGaO3", "space_group": "Pnma", "property": "Seebeck coefficient against doping and temperature", "of": {"carriers": "holes"}, "method": {"name": "Boltzmann equation at a constant relaxation time, on r²SCAN's bands with spin–orbit coupling", "program": "The DFT code and BoltzTraP2 26.3.1", "known_error": "In our only tests with gaps over 1 eV in r²SCAN, on three oxides and TiCoSb, whose gaps reach 2.2 eV, it fell short of all 14 measured coefficients, typically by a third."}, "notes": ["BoltzTraP2 interpolated the bands from 112 k-points that symmetry leaves distinct, and misses further points near the edges by about 3 meV.", "Each mass is that of one parabolic band with as many holes and the same conductivity or Seebeck coefficient.", "The values without an axis are for grains of all orientations side by side.", "While one sign of carrier conducts, the coefficient depends on how the relaxation time changes with energy, and not on its length. The second set of values has scattering in proportion to the density of states, which in doped crystals missed measurements by more, nearly always falling short, and sometimes had the wrong sign.", "Doping only moves the Fermi level in the static crystal's bands, which is crude at 10²¹ per cm³. Phonon drag and polarons are left out, and whether the crystal can be so doped or so heated isn't calculated.", "The remaining notes are on the crystal's structure and ground state.", "The gap in r²SCAN is typically 20 to 30% too narrow, by our tests."], "caution": "Some of these results are doubtful; see the notes after them.", "values": {"net_doping_per_cm3": [1e+18, 1e+19, 1e+20, 1e+21], "seebeck_coefficient_microvolt_per_K": {"300 K": [720, 523, 334, 182], "600 K": [854, 655, 458, 266], "900 K": [904, 706, 508, 311]}, "seebeck_coefficient_with_scattering_by_density_of_states_microvolt_per_K": {"300 K": [576, 378, 187, 37], "600 K": [729, 531, 334, 149], "900 K": [810, 612, 414, 222]}, "seebeck_coefficient_by_axis_microvolt_per_K": {"a": {"300 K": [758, 561, 368, 194], "600 K": [856, 658, 460, 264], "900 K": [902, 703, 505, 308]}, "b": {"300 K": [689, 492, 304, 166], "600 K": [849, 651, 454, 266], "900 K": [903, 705, 507, 311]}, "c": {"300 K": [759, 561, 369, 196], "600 K": [861, 663, 465, 270], "900 K": [910, 712, 514, 317]}}, "conductivity_over_relaxation_time_1e18_per_ohm_m_s": {"300 K": [0.0072, 0.072, 0.69, 5.4], "600 K": [0.0037, 0.037, 0.37, 3.5], "900 K": [0.0027, 0.027, 0.27, 2.6]}, "conductivity_over_relaxation_time_by_axis_1e18_per_ohm_m_s": {"a": {"300 K": [0.006, 0.06, 0.59, 5.4], "600 K": [0.0036, 0.036, 0.36, 3.4], "900 K": [0.0026, 0.026, 0.25, 2.5]}, "b": {"300 K": [0.012, 0.12, 1.1, 7.6], "600 K": [0.0054, 0.054, 0.54, 4.9], "900 K": [0.0038, 0.038, 0.38, 3.7]}, "c": {"300 K": [0.0036, 0.036, 0.35, 3.2], "600 K": [0.0022, 0.022, 0.22, 2.1], "900 K": [0.0016, 0.016, 0.16, 1.5]}}, "fermi_level_below_the_valence_band_top_eV": {"300 K": [-0.14, -0.08, -0.02, 0.05], "600 K": [-0.38, -0.26, -0.14, -0.02], "900 K": [-0.64, -0.46, -0.28, -0.1]}, "conductivity_mass_in_electron_masses": {"300 K": [3.9, 3.9, 4.1, 5.2], "600 K": [7.5, 7.5, 7.6, 8.2], "900 K": [11, 11, 11, 11]}, "seebeck_mass_in_electron_masses": {"300 K": [5.8, 5.8, 6.2, 8.2], "600 K": [8.1, 8.1, 8.2, 8.3], "900 K": [8.0, 8.0, 8.0, 8.0]}, "highest_power_factor_over_relaxation_time_1e10_W_per_m_K2_s": {"300 K": 18, "600 K": 24, "900 K": 25}, "doping_at_that_power_factor_per_cm3": {"300 K": 1e+21, "600 K": 1e+21, "900 K": 1e+21}, "seebeck_coefficient_at_that_power_factor_microvolt_per_K": {"300 K": 182, "600 K": 266, "900 K": 311}, "gap_of_these_bands_eV": 4.8}, "structure": {"cell": {"a": 5.535, "b": 7.547, "c": 5.256}, "sites": [["Y", "4c", 0.0671, 0.25, 0.4821], ["Ga", "4a", 0, 0, 0], ["O", "4c", 0.4651, 0.25, 0.6057], ["O", "8d", 0.197, 0.5543, 0.6952]], "relaxed_in": "r²SCAN", "starting_structure": "a calculated one from the Materials Cloud three-dimensional crystals database, as copied in the data set Massive Atomic Diversity"}, "ground_state": {"method": "r²SCAN", "program": "dft", "energy_above_hull_meV_per_atom": 31, "magnetic_order": "none"}, "notes_on_the_results": {"notes": ["The bands have a gap of 4.80 eV, against a gap of 4.81 eV without spin–orbit coupling.", "Within 0.3 eV of their top, the valence bands have maxima at Γ (one valley), at the zone-boundary point k = (0.5, 0, 0.5) (one valley, shared by 2 bands, 0.06 eV lower), at Γ (one valley, 0.07 eV lower), at Γ (one valley, 0.11 eV lower) and further off at other points. Here k is in the reciprocal axes of the conventional cell. Valleys with a barrier of under 15 meV between them count as one.", "The highest power factor is sought among the dopings of 10¹⁷ to 10²¹ per cm³ that give the coefficient the carriers' own sign, and leave the Fermi level within 0.5 eV of the gap. At 300, 600 and 900 K it is still rising at one of those limits."]}, "run_times": {"this_property": ["r²SCAN+SOC single point with band energies, 3 runs (20 atoms, 54 k-points): from 60 s (bands at 25 k-points) to 99 s (bands at 66 k-points) on 16 vCPUs (AMD EPYC), summing to 3.8 min.", "BoltzTraP2, band interpolation and Boltzmann transport (20 atoms, 18 bands, 112 irreducible k-points): 6 s on 4 vCPUs (AMD EPYC).", "BoltzTraP2, band interpolation and search for valleys (20 atoms, 18 bands, 112 irreducible k-points): 3 s on 4 vCPUs (AMD EPYC).", "Together these used 62 vCPU-minutes."]}}